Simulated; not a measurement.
{"step": "AlH3(N(CH3)3)* → AlH2(N(CH3)3)* + H*", "covered_by": "hfac*, 3 in the cell, or 1.9 a nm²", "abbreviations": {"hfac": "hexafluoroacetylacetonate, C5HO2F6"}, "face": "Ir(111)", "about": "Part of a network of reactions for the thermal atomic layer deposition of Ir on itself. The slab was cut from the crystal at rev-vdW-DF2's lattice (a = 3.859 Å), and is 11.1 Å thick, with its lowest 67% of atoms held. In rev-vdW-DF2's tests of this slab with Cl, CO and an adatom, a finer k-mesh than the energies' moved an energy of adsorption by up to 0.02 eV (1.0%), a wider cell (where the site was the same) by 0.05 eV (2.3%), and more held layers by 0.06 eV (2.9%), where the percentages are of those energies' mean size.", "method": "Plane-wave PAW DFT in our DFT code. rev-vdW-DF2 made the structures and vibrations, from starts that learned potentials proposed, and r²SCAN+rVV10, optB88-vdW and RPBE are single points on those structures. optB88-vdW is close kin to rev-vdW-DF2, so their agreement shows little. RPBE has no dispersion, so it binds large fragments too weakly, to the slab and to each other. A star marks what is adsorbed. Energies are electronic, with no zero-point energy unless they say so. PET-MAD ran with D3 dispersion. The slab is Ir150, with its lowest 100 atoms held, in a cell of 1.61 nm² by 30 Å, with a dipole correction. Its k-mesh is 2×2 shifted for structures and 3×3 shifted for energies, which are extrapolated from a Gaussian smearing of 0.2 eV. Each energy had a search for lower electronic states. rev-vdW-DF2's also tested for a magnet, and the other methods have spin only where it found one. In a bond or a structure the slab's atoms are marked (s) and the layer's (l), and z is from the slab's highest atom under the layer alone. Atoms count as bonded within 1.22 times the sum of their covalent radii plus 0.1 Å, and hollows of different stacking aren't told apart. Wavenumbers are with the slab held still, so by the reduced mass the stretch of a bond to one of its atoms is too low, by up to about half where that atom is much the lighter. The layer is held still too, so the stretch of a heavy atom's bond to one of its light atoms can be several times too low. The layer's copies are spectators, and whatever the equation names is added to them. Every structure has that same count, which stay whole on the slab but are arranged anew, and its energy is taken against the layer alone, as its own search arranged it, which needn't be the lowest way. What is added can squeeze the spectators into the rest of a small cell, which can cost more than on a wide face at this coverage. Only a metal atom that is added, bare or in a complex, may bond to spectators, and not if one of its ligands is their like. Any other bond to one counts as another species, and so as another step. Whether such a layer would form, or last at a process's temperature, isn't tested here. Each reactant and product is at its lowest found, in a cell of its own with the whole layer. But AlH3(N(CH3)3)* was sought by landing the free molecule, so a lower form may lie behind a barrier. A path may pass through such a form, and the values still count from the given one.", "the_layer_alone_in_rev-vdW-DF2": {"copies_by_their_bonds": {"C to 1 Ir (×2); O to 1 Ir (×2)": 3}}, "search": "The learned potential PET-MAD began 18 scans and 40 guesses with the bonds half made, tried tops in 64 further arrangements of the spectators, and refined the lowest. DFT tried 2 of its lowest paths, and a lower one may exist. Moves between sites, of the spectators too, are taken to be faster than the step.", "known_errors": ["Against 15 barriers of small molecules on Ru, Rh, Ir and NiAl, derived from measurements (three are those of functionals that match molecular beams, one of them RPBE), the mean absolute error was 0.41 eV (46% of the mean size) in rev-vdW-DF2, 0.50 (55%) in r²SCAN+rVV10, 0.35 (39%) in optB88-vdW and 0.16 (18%) in RPBE. On average rev-vdW-DF2 put the 7 from the gas 0.56 eV (77%) too low, the 5 splittings on the surface 0.29 eV (31%) too low and the 3 recombinations 0.28 eV (22%) too high. In rev-vdW-DF2, 29 differences between them of over 0.2 eV (0.87 on average) were 58% off, and 86% had the right sign. So rev-vdW-DF2 missed our pass mark (0.2 eV and 25%, with differences under 50% off and 85% right in sign). RPBE met it. Trends between faces are barely tested. No measured case had a halogen, a precursor or a large ligand, or was on Mo or a silicide.", "In all 26 whole reactions that were checked against tabulated enthalpies (of metal halides, carbonyls and RuO₄), all four methods put the way from the gaseous precursor to the film too far uphill, by a mean 1.6 to 1.9 eV a molecule (47% to 57% of the mean size). Their spread doesn't show this error, and how it's shared among the steps is unknown.", "That check is of clean faces. Among spectators only two values were checked, water's binding among O on Ru and CO's barrier to burning among O on Rh (with 0.44 of a layer, against the measured 0.5), and the mean absolute error was 0.18 eV (20% of the mean size) in rev-vdW-DF2, 0.33 (37%) in r²SCAN+rVV10, 0.18 (21%) in optB88-vdW and 0.27 (30%) in RPBE. These are too few for a pass.", "A lower arrangement may exist. A fragment that is no step's reactant has seldom had such a start.", "Of 161 random states and tops on covered faces, a search twice as long from another seed found one lower by over 0.1 eV for 29 (18%), by 1.12 eV at most, and only a higher one for 25. It found one for 1 of the 2 that had none.", "In 14 random cases with no spin in the narrower cells, VASP's r²SCAN+rVV10 gave the saddles' heights over their two ends within 0.008 eV of this program's on average (1.0% of their mean size), and 0.04 eV at worst."], "outcome": "The top is a saddle that was converged on DFT's forces, with a negative curvature along its mode. DFT relaxations from its two sides gave the structures before and after it. Those could stop at 0.05 eV/Å, so either may be a shelf and no true minimum.", "top_above_the_reactants_eV": {"covered": {"rev-vdW-DF2": 0.15, "r²SCAN+rVV10": 0.19, "optB88-vdW": 0.18, "RPBE": 0.15, "range": "0.04 eV, 24% of their mean size (0.04 eV without RPBE)"}}, "top_above_the_free_molecule_eV": {"covered": {"rev-vdW-DF2": -4.74, "r²SCAN+rVV10": -5.54, "optB88-vdW": -4.68, "RPBE": -2.93, "range": "2.61 eV, 58% of their mean size (0.86 eV without RPBE)", "signs": "agree"}, "clean": {"rev-vdW-DF2": -4.38, "r²SCAN+rVV10": -5.14, "optB88-vdW": -4.14, "RPBE": -3.21}}, "rise_of_the_top_from_the_clean_face_eV": {"rev-vdW-DF2": -0.36, "r²SCAN+rVV10": -0.4, "optB88-vdW": -0.54, "RPBE": 0.28, "range": "0.82 eV, 208% of their mean size (0.18 eV without RPBE)", "signs": "differ, but only by RPBE's"}, "entrance": {"about": "A rough estimate of what it costs to get through the layer. PET-MAD pressed the molecule through the layer onto the slab and lifted it off in several ways, and DFT relaxed only the highest point of the lowest one or two, with the height of its centre held and springs that keep its bonds from stretching far, which can raise it. A point whose layer then moved by over 0.8 Å is passed over, so the easiest way in may be lower. It lay 5.5 Å from the slab. That is no saddle, it includes any rearranging of the layer, and the factor has no entropy.", "above_the_free_molecule_eV": {"r²SCAN+rVV10": -0.03, "optB88-vdW": 0.05, "RPBE": 0.79, "signs": "too near zero to tell"}, "°C": [200, 300, 400], "log10_Boltzmann_factor": {"rev-vdW-DF2": [-1.3, -1.1, -0.9], "r²SCAN+rVV10": [0.0, 0.0, 0.0], "optB88-vdW": [-0.5, -0.4, -0.3], "RPBE": [-8.4, -7.0, -5.9], "range": [8.4, 7.0, 5.9], "range_without_RPBE": [1.3, 1.1, 0.9]}}, "rates": {"about": "By transition-state theory, at kT/h over the highest in free energy of the top and the two sides, with no tunnelling, diffusion or count of equivalent paths. Where two fragments meet, a constant is per site, and is to be multiplied by both coverages. The adsorbate's atoms vibrate harmonically on a rigid slab, with imaginary modes and those under 50 cm⁻¹ raised to that, which understates the entropy of what is loosely bound. They leave out the layer's own vibrations and the entropy of its arrangements. The products apart have no energy here, so no rise to them is counted.", "°C": [200, 300, 400], "forward": {"rev-vdW-DF2_zero_point_change_to_the_top_eV": -0.07, "rev-vdW-DF2_prefactor_over_the_top_at_300_°C_per_s": "1.1e+13", "log10_rate_constant_per_s": {"rev-vdW-DF2": [12.1, 12.3, 12.5], "r²SCAN+rVV10": [11.7, 12.0, 12.2], "optB88-vdW": [11.8, 12.0, 12.2], "RPBE": [12.1, 12.3, 12.5], "range": [0.4, 0.3, 0.3], "range_without_RPBE": [0.4, 0.3, 0.3]}}, "from_the_gas": {"about": "Of an ideal gas that is trapped at every collision, and then either leaves or takes this step, on 15 sites a nm². It assumes a free way to where the path begins, which may be a ready hole in the layer, so the real chance may be orders of magnitude lower, as by the entrance's factor.", "collisions_per_site_and_s_at_10_Pa": [8600.0, 7800.0, 7200.0], "log10_chance_per_collision_if_the_way_in_is_free": {"rev-vdW-DF2": [0.0, 0.0, 0.0], "r²SCAN+rVV10": [0.0, 0.0, 0.0], "optB88-vdW": [0.0, 0.0, 0.0], "RPBE": [0.0, 0.0, 0.0], "range": [0.0, 0.0, 0.0], "range_without_RPBE": [0.0, 0.0, 0.0]}}}, "in_rev-vdW-DF2": {"apart": {"AlH3(N(CH3)3)*": "Al to 3 Ir; H to 1 Ir (×3)", "H*": "H to 1 Ir"}, "along_the_path": {"before": {"eV_against_the_top_on_the_structures_mesh": -0.15, "parting_Al1–H16_Å": 2.0, "bonded": "Al to 3 Ir; H to 1 Ir (×3)"}, "top": {"eV_against_the_top_on_the_structures_mesh": 0.0, "parting_Al1–H16_Å": 3.04, "bonded": "Al to 3 Ir; H to 1 Ir (×2); H to 2 Ir"}, "after": {"eV_against_the_top_on_the_structures_mesh": 0.0, "parting_Al1–H16_Å": 3.07, "bonded": "Al to 3 Ir; H to 1 Ir (×2); H to 2 Ir"}}, "at_the_top": {"bonds_to_the_slab_Å": {"Al1–Ir(s)": [2.39, 2.44, 2.45], "H15–Ir(s)": [1.64], "H16–Ir(s)": [1.75, 1.95], "H17–Ir(s)": [1.65]}, "own_bonds_Å": {"Al1–N6": 1.95, "C2–N6": 1.5, "N6–C7": 1.5, "N6–C11": 1.5, "Al1–H15": 2.01, "Al1–H17": 1.97}, "bader_charge_e": 1.66, "bader_charges_e": {"Al1": 2.18, "C2": 0.26, "N6": -1.19, "C7": 0.26, "C11": 0.26}, "work_function_eV": {"the_layer_alone": 6.14, "with_it": 4.9}, "wavenumbers_cm-1": "191i 54 61 70 155 162 169 230 265 271 281 288 404 407 420 429 448 477 589 648 725 792 958 960 1033 1082 1085 1214 1216 1232 1399 1400 1423 1428 1429 1432 1439 1456 1458 1458 1899 1935 2947 2949 2951 3028 3029 3032 3048 3049 3054", "to_the_nearest_spectators_Å": ["H10–F(l) 2.56", "H3–F(l) 2.68", "Al1–O(l) 3.61"], "structure_Å": "Al1 0.00 0.00 1.76; C2 0.37 -1.28 4.27; H3 -0.34 -2.03 3.90; H4 1.38 -1.57 3.95; H5 0.34 -1.24 5.37; N6 0.03 0.06 3.71; C7 -1.33 0.48 4.18; H8 -2.07 -0.26 3.87; H9 -1.32 0.56 5.28; H10 -1.58 1.46 3.74; C11 1.05 1.07 4.13; H12 0.78 2.06 3.74; H13 1.09 1.11 5.23; H14 2.04 0.78 3.75; H15 1.68 -1.09 1.60; H16 0.13 2.95 1.06; H17 -1.62 -1.11 1.60; Ir(s) -1.43 -0.88 -0.02; Ir(s) 1.44 -0.87 -0.01; Ir(s) -0.02 1.59 -0.03; Ir(s) 1.37 3.90 -0.11; F(l) -3.91 2.21 2.99; F(l) -2.65 -3.38 3.66; O(l) 0.41 -3.58 1.86"}}, "notes": ["Some of the clean face's values are from a cell of another width."], "doubts": ["Some of these results are doubtful; see the notes after them."], "notes_on_the_results": {"doubts": ["On PET-MAD 7 of 56 starts of AlH3(N(CH3)3)* broke up, so it may split where it reaches the slab, as most of those starts put it in a ready hole in the layer. Its state is only the lowest that stayed whole."]}, "run_times": ["a search for a fragment's layers with the learned potential PET-MAD (234 atoms): 5,997 s on 16 vCPUs (AMD EPYC).", "anneals by molecular dynamics, and relaxations with a learned potential, and not DFT (192 atoms): 169 s on one shared H100.", "relaxations with a learned potential, and not DFT (192 atoms): 3 s on one shared H100.", "rev-vdW-DF2 relaxation of a slab in our DFT code, 4 runs (192 atoms): 476 to 725 s each on 16 vCPUs (AMD EPYC).", "a run of our DFT code that needed more memory, 2 runs (192 atoms): 425 to 481 s each on 16 vCPUs (AMD EPYC).", "a run of our DFT code that needed more memory (192 atoms): 1,212 s on 32 vCPUs (AMD EPYC).", "rev-vdW-DF2 single point on a slab in our DFT code, with a search for lower electronic states (192 atoms): 1,584 s on 60 vCPUs (Intel Xeon).", "a search for a fragment's poses with the learned potential PET-MAD (167 atoms): 2,840 s on 16 vCPUs (Intel Xeon).", "a search for a step's saddles with the learned potential PET-MAD, 2 runs (167 to 209 atoms): 990 to 4,486 s each on 16 vCPUs (AMD EPYC, Intel Xeon).", "a search for a fragment's poses among spectators with the learned potential PET-MAD (209 atoms): 3,872 s on 16 vCPUs (Intel Xeon).", "rev-vdW-DF2 search for a saddle and its ends in our DFT code, with the learned potential PET-MAD choosing the steps (209 atoms): 3,424 s on 16 vCPUs (Intel Xeon).", "rev-vdW-DF2 single point on a slab in our DFT code, with a search for lower electronic states, 2 runs (192 to 209 atoms): 862 to 1,171 s each on 32 vCPUs (AMD EPYC).", "r²SCAN+rVV10 single point on a slab in our DFT code, with a search for lower electronic states (192 atoms): 1,039 s on 16 vCPUs (AMD EPYC).", "optB88-vdW single point on a slab in our DFT code, with a search for lower electronic states (192 atoms): 357 s on 16 vCPUs (AMD EPYC).", "RPBE single point on a slab in our DFT code, with a search for lower electronic states (192 atoms): 304 s on 16 vCPUs (AMD EPYC).", "rev-vdW-DF2 single point on a slab in our DFT code, with a search for lower electronic states (192 atoms): 203 s on 16 vCPUs (AMD EPYC).", "r²SCAN+rVV10 single point on a slab in our DFT code, with a search for lower electronic states (209 atoms): 467 s on 32 vCPUs (AMD EPYC).", "optB88-vdW single point on a slab in our DFT code, with a search for lower electronic states (209 atoms): 174 s on 32 vCPUs (AMD EPYC).", "RPBE single point on a slab in our DFT code, with a search for lower electronic states (209 atoms): 107 s on 32 vCPUs (AMD EPYC).", "rev-vdW-DF2 force constants of an adsorbate by finite differences in our DFT code, 3 runs (209 atoms): 3,342 to 6,559 s each on 16 vCPUs (Intel Xeon)."]}